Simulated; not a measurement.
{"formula": "K6OSe2", "space_group": "P-3m1", "property": "spin–orbit splittings at the band edges", "method": {"name": "r²SCAN with spin–orbit coupling", "program": "dft", "known_error": "In our tests on 11 semiconductors with no atom heavier than tellurium, r²SCAN's split-off energies were typically 5% under the measured ones (in Carrier and Wei, arXiv:cond-mat/0403409), while its gaps are usually too narrow, and its spin splittings have had only one test against measurement (Sakano et al., arXiv:1205.3005)."}, "notes": ["The bands, and so the gap, were made self-consistent with spin–orbit coupling, with no atom moved.", "The crystal has an inversion, which with time reversal keeps every level twofold, so no band's spins are split.", "The remaining notes are on the crystal's structure and ground state.", "The gap in r²SCAN+rVV10 is typically 20 to 30% too narrow, by our tests."], "structure": {"cell": {"a": 7.262, "c": 5.489}, "sites": [["K", "6i", 0.1758, 0.8242, 0.2313], ["O", "1a", 0, 0, 0], ["Se", "2d", "1/3", "2/3", 0.7387]], "relaxed_in": "r²SCAN+rVV10", "starting_structure": "a calculated one from the Alexandria database"}, "values": {"r²SCAN_gap_without_the_coupling_eV": 2.19, "r²SCAN_gap_with_the_coupling_eV": 2.16, "valence_top_at": "Γ", "conduction_bottom_at": "Γ", "valence_spin_splitting_meV": 0, "valence_spin_splitting_coefficient_α_eV_Å": 0, "conduction_spin_splitting_meV": 0, "conduction_spin_splitting_coefficient_α_eV_Å": 0}, "ground_state": {"method": "r²SCAN+rVV10", "program": "dft", "energy_above_hull_meV_per_atom": 0, "magnetic_order": "none"}, "notes_on_the_results": {"notes": ["Without the coupling, neither edge is a threefold level that lies clear of the other bands, so no split-off energy is given."]}, "run_times": {"this_property": ["r²SCAN single point, 2 runs (9 atoms): 7 s (60 k-points) and 11 s (175 k-points) on 4 vCPUs (Intel Xeon).", "r²SCAN single point with band energies, 2 runs (9 atoms, 60 k-points): 11 s (bands at 3 k-points) and 15 s (bands at 54 k-points) on 4 vCPUs (Intel Xeon).", "r²SCAN+SOC single point with band energies (9 atoms, 60 k-points, with a search for the band edges over many further k-points): 14 s on 16 vCPUs (Intel Xeon).", "Together these used 6.7 vCPU-minutes."]}}